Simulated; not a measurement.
{"formula": "Fe4(PO4)3(OH)3", "space_group": "C2/c", "property": "electric field gradients and quadrupole couplings", "method": {"name": "r²SCAN+U (U = 2.5 eV on Fe)", "program": "dft", "known_error": "In our tests on 74 crystals, none a known magnet or with a U, 83 quadrupole couplings lay typically 10% from the measured ones, but small ones can be far off, and in four salts with nearly degenerate d orbitals Fe's Mössbauer splittings were mostly 1.6 to 3 times too large."}, "notes": ["The gradients are for atoms at rest. Vzz is the tensor's principal value of largest size. A coupling is the size of eQVzz/h, for the isotope's tabulated quadrupole moment Q (Stone, IAEA, INDC(NDS)-0833, 2021). A site's number counts its element's sites in the structure's order.", "The gradients are those of the magnetic state, whose order, uneven filling of the orbitals or slight distortion can give a site a gradient or an asymmetry that the structure's symmetry forbids. Where it makes a site's atoms differ, the largest is given. An NQR line leaves out the hyperfine field of that order, which would split it.", "Our tests had no ²H. Where water or a CH₃, NH₃ or NH₄ group turns, a measured coupling is an average, and can be far smaller.", "The remaining notes are on the crystal's structure and ground state.", "In our tests on oxides, the gap in r²SCAN with a U missed measured ones by 0.5 eV on average, and was about as often too wide as too narrow.", "r²SCAN+U can choose the wrong magnetic order, or give one to a crystal that really has none."], "caution": "Some of these results are doubtful; see the notes after them.", "structure": {"cell": {"a": 19.592, "b": 7.443, "c": 7.459, "beta": 102.51}, "sites": [["Fe", "8f", 0.0768, 0.2234, 0.158], ["Fe", "8f", 0.1692, 0.4871, 0.8562], ["H", "4e", 0, -0.0054, 0.25], ["H", "8f", 0.206, 0.2957, 0.1277], ["P", "4e", 0, 0.6172, 0.25], ["P", "8f", 0.1696, 0.1382, 0.5891], ["O", "4e", 0, 0.1251, 0.25], ["O", "8f", 0.0216, 0.2618, 0.9165], ["O", "8f", 0.0627, 0.4954, 0.2351], ["O", "8f", 0.1142, 0.004, 0.6148], ["O", "8f", 0.1394, 0.2593, 0.421], ["O", "8f", 0.1645, 0.3722, 0.1022], ["O", "8f", 0.1905, 0.26, 0.7581], ["O", "8f", 0.2341, 0.0408, 0.5548]], "relaxed_in": "r²SCAN+U (U = 2.5 eV on Fe)", "starting_structure": "a measured one from the Crystallography Open Database"}, "values": {"sites": {"Fe1": {"Vzz_1e21_V_per_m2": 2.03, "asymmetry": 0.47}, "Fe2": {"Vzz_1e21_V_per_m2": 3.34, "asymmetry": 0.44}, "H1": {"Vzz_1e21_V_per_m2": 4.0, "asymmetry": 0.1, "isotope": "2H", "quadrupole_coupling_size_MHz": 0.276, "highest_NQR_line_MHz": 0.214}, "H2": {"Vzz_1e21_V_per_m2": 3.69, "asymmetry": 0.06, "isotope": "2H", "quadrupole_coupling_size_MHz": 0.255, "highest_NQR_line_MHz": 0.195}, "P1": {"Vzz_1e21_V_per_m2": -1.55, "asymmetry": 0.67}, "P2": {"Vzz_1e21_V_per_m2": 1.12, "asymmetry": 0.44}, "O1": {"Vzz_1e21_V_per_m2": -11.0, "asymmetry": 0.87, "Vzz_axis": "at 90° to the line to its nearest atom, an H", "isotope": "17O", "quadrupole_coupling_size_MHz": 6.8, "highest_NQR_line_MHz": 1.83}, "O2": {"Vzz_1e21_V_per_m2": 9.68, "asymmetry": 0.13, "Vzz_axis": "towards a neighbouring P", "isotope": "17O", "quadrupole_coupling_size_MHz": 5.99, "highest_NQR_line_MHz": 1.79}, "O3": {"Vzz_1e21_V_per_m2": 9.29, "asymmetry": 0.65, "Vzz_axis": "towards a neighbouring P", "isotope": "17O", "quadrupole_coupling_size_MHz": 5.75, "highest_NQR_line_MHz": 1.61}, "O4": {"Vzz_1e21_V_per_m2": 10.2, "asymmetry": 0.05, "Vzz_axis": "towards a neighbouring P", "isotope": "17O", "quadrupole_coupling_size_MHz": 6.34, "highest_NQR_line_MHz": 1.9}, "O5": {"Vzz_1e21_V_per_m2": 9.51, "asymmetry": 0.66, "Vzz_axis": "towards a neighbouring P", "isotope": "17O", "quadrupole_coupling_size_MHz": 5.89, "highest_NQR_line_MHz": 1.65}, "O6": {"Vzz_1e21_V_per_m2": 8.82, "asymmetry": 0.54, "Vzz_axis": "towards a neighbouring H", "isotope": "17O", "quadrupole_coupling_size_MHz": 5.46, "highest_NQR_line_MHz": 1.56}, "O7": {"Vzz_1e21_V_per_m2": 9.47, "asymmetry": 0.3, "Vzz_axis": "towards a neighbouring P", "isotope": "17O", "quadrupole_coupling_size_MHz": 5.86, "highest_NQR_line_MHz": 1.73}, "O8": {"Vzz_1e21_V_per_m2": 9.82, "asymmetry": 0.21, "Vzz_axis": "towards a neighbouring P", "isotope": "17O", "quadrupole_coupling_size_MHz": 6.08, "highest_NQR_line_MHz": 1.81}}}, "ground_state": {"method": "r²SCAN+U", "program": "dft", "energy_above_hull_meV_per_atom": 0, "magnetic_order": "antiferromagnetic"}, "notes_on_the_results": {"notes": ["By Löwdin's projections, O1's p orbital along the axis of Vzz holds 1.88 electrons, and the two across it 1.64 each on average; O4's p orbital along the axis of Vzz holds 1.58 electrons, and the two across it 1.80 each on average; O8's p orbital along the axis of Vzz holds 1.58 electrons, and the two across it 1.79 each on average. These counts move charge from anions to cations, so they compare only between sites with like neighbours, and to about 0.03 electron. In our tests such counts followed large changes of a gradient, but not always those of about 10%.", "Where the asymmetry is near 1, Vzz's sign and axis say little."]}, "run_times": {"this_property": ["r²SCAN+U single point with electric field gradients (50 atoms, 75 k-points, spin-polarised): 85 s on 16 vCPUs (AMD EPYC).", "r²SCAN+U single point (50 atoms, 75 k-points, spin-polarised): 2.6 min on 16 vCPUs (AMD EPYC).", "Together these used 65 vCPU-minutes."]}}